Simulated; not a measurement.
{"formula": "Sr3WN3", "space_group": "Cmcm", "property": "plasma frequency and Fermi velocity", "method": {"name": "r²SCAN", "program": "The DFT code and BoltzTraP2 26.3.1", "known_error": "In our tests on 28 metals, its plasma frequencies missed the measured ones by 13% in the median and were mostly too high, most of all in the magnets Fe and FeSn, at 1.7 and 2.6 times the measured."}, "notes": ["BoltzTraP2 interpolated the bands from 322 irreducible k-points. The sums over the Fermi surface are at 300 K, without spin–orbit coupling. The plasma frequency is Drude's, unscreened. All electrons are taken to have one mean free path λ, which isn't calculated. Correlations that make electrons heavier are left out.", "These are the figures of the magnetic order that is given, and can change much with that order."], "caution": "The crystal's structure or ground state is in some doubt; see the notes after the results.", "values": {"plasma_frequency_eV": 1.54, "rms_fermi_velocity_1e5_m_per_s": 2.34, "resistivity_times_mean_free_path_1e-16_ohm_m2": 52.5, "lowest_plasma_frequency_eV": 1.23, "highest_plasma_frequency_eV": 2.03, "resistivity_times_mean_free_path_along_best_axis_1e-16_ohm_m2": 34.0, "resistivity_times_mean_free_path_along_worst_axis_1e-16_ohm_m2": 74.2, "spin_polarisation_of_current_percent": 10}, "structure": {"cell": {"a": 8.97, "b": 11.03, "c": 5.535}, "sites": [["Sr", "4c", 0, 0.1101, 0.25], ["Sr", "8g", 0.2079, 0.3867, 0.25], ["W", "4c", 0, 0.6983, 0.25], ["N", "4c", 0, 0.8694, 0.25], ["N", "8g", 0.1886, 0.6239, 0.25]], "relaxed_in": "r²SCAN", "starting_structure": "a guess, made by putting other elements into a known structure and scaling its cell"}, "ground_state": {"method": "r²SCAN", "program": "dft", "energy_above_hull_meV_per_atom": 70, "magnetic_order": "ferromagnetic", "kind_of_order_is_decided_in_this_method": false}, "notes_on_the_results": {"notes": ["The plasma frequency is 2.03 eV along c, 1.23 along b and 1.23 along a, with a root mean square of 1.54.", "The resistivity times λ is 34.0 × 10⁻¹⁶ Ω m² along c, 70.0 along a and 74.2 along b, with a harmonic mean of 52.5.", "The mean plasma frequency is 1.14 eV for the majority spin and 1.03 eV for the minority spin, which add in squares. In these sums the two spins have 0.21 and 0.11 states per eV and atom, with root-mean-square velocities of 2.15 and 2.66 × 10⁵ m/s. With one relaxation time, the current's spin polarisation is 10%, in favour of the majority spin.", "The remaining notes are on the crystal's structure and ground state.", "Another structure of this formula, one from the Materials Project in space group P6_3/m, lies 31 meV per atom below the crystal.", "The magnetic order is undecided, since a rougher run with opposed spins, which are slight within the atomic spheres, ended near or below parallel spins and wasn't followed up. DFT often gives a metal weak moments that the real one lacks, so this one's may not be real."]}, "run_times": {"this_property": ["r²SCAN single point with band energies, 5 runs (14 atoms, 336 k-points, spin-polarised): from 23 s (bands at 58 k-points) to 50 s (bands at 322 k-points) on 16 vCPUs, summing to 2.8 min.", "BoltzTraP2, band interpolation and Boltzmann transport, 3 runs (14 atoms, 7 bands): from 2 s (58 irreducible k-points) to 3 s (137 irreducible k-points) on 4 vCPUs (AMD EPYC), summing to 7 s.", "Together these used 45 vCPU-minutes."]}}